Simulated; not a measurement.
{"formula": "Ba3Tl4Sb4", "space_group": "Immm", "property": "electric field gradients and quadrupole couplings", "method": {"name": "r²SCAN+rVV10", "program": "dft", "known_error": "In our tests on 74 crystals, 83 quadrupole couplings of various elements lay typically 10% from the measured ones, and within 25% four times in five, though small ones can be far off."}, "notes": ["The gradients are for atoms at rest. Vzz is the tensor's principal value of largest size. A coupling is the size of eQVzz/h, for the isotope's tabulated quadrupole moment Q (Stone, IAEA, INDC(NDS)-0833, 2021). A site's number counts its element's sites in the structure's order.", "Spin–orbit coupling is left out, which can move the gradients at and beside Tl and Sb. In our tests it moved some heavy elements' by next to nothing, and Bi's in Bi₂Se₃ by over half.", "We haven't compared a gradient at Tl with measurement, so the known error doesn't cover it."], "caution": "Some of these results are doubtful; see the notes after them.", "structure": {"cell": {"a": 4.752, "b": 9.664, "c": 16.611}, "sites": [["Ba", "2a", 0, 0, 0], ["Ba", "4j", 0.5, 0, 0.3861], ["Tl", "8l", 0, 0.3025, 0.3246], ["Sb", "4h", 0, 0.2195, 0.5], ["Sb", "4i", 0, 0, 0.2205]], "relaxed_in": "r²SCAN+rVV10", "starting_structure": "a calculated one from the Alexandria database"}, "values": {"sites": {"Ba1": {"Vzz_1e21_V_per_m2": 4.56, "asymmetry": 0.44, "isotope": "137Ba", "quadrupole_coupling_size_MHz": 26.0, "highest_NQR_line_MHz": 13.4}, "Ba2": {"Vzz_1e21_V_per_m2": -5.0, "asymmetry": 0.09, "isotope": "137Ba", "quadrupole_coupling_size_MHz": 28.5, "highest_NQR_line_MHz": 14.3}, "Tl": {"Vzz_1e21_V_per_m2": -15.8, "asymmetry": 0.74}, "Sb1": {"Vzz_1e21_V_per_m2": 33.3, "asymmetry": 0.12, "Vzz_axis": "along c", "isotope": "121Sb", "quadrupole_coupling_size_MHz": 437, "highest_NQR_line_MHz": 131}, "Sb2": {"Vzz_1e21_V_per_m2": -27.6, "asymmetry": 0.58, "Vzz_axis": "along c", "isotope": "121Sb", "quadrupole_coupling_size_MHz": 363, "highest_NQR_line_MHz": 103}}}, "ground_state": {"method": "r²SCAN+rVV10", "program": "dft", "energy_above_hull_meV_per_atom": 5, "magnetic_order": "none"}, "notes_on_the_results": {"notes": ["By Löwdin's projections, Sb1's p orbital along the axis of Vzz holds 0.99 electrons, and the two across it 1.36 each on average; Sb2's p orbital along the axis of Vzz holds 1.33 electrons, and the two across it 1.03 each on average. These counts move charge from anions to cations, so they compare only between sites with like neighbours, and to about 0.03 electron. In our tests such counts followed large changes of a gradient, but not always those of about 10%.", "At Ba1, Ba2 and Tl, a coarser mesh of k-points may change the gradient by up to a quarter, or by 0.04 × 10²¹ V/m² where it is small."]}, "run_times": {"this_property": ["r²SCAN+rVV10 single point with electric field gradients, 2 runs (11 atoms): 30 s (225 k-points) and 33 s (540 k-points) on 16 vCPUs (Intel Xeon).", "r²SCAN+rVV10 single point (11 atoms, 225 k-points): 20 s on 16 vCPUs (Intel Xeon).", "Together these used 22 vCPU-minutes."]}}